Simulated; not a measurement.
{"formula": "Mn2V2O7", "space_group": "C2/m", "property": "relaxed structure and formation energy", "method": {"name": "r²SCAN+U (U = 1.7 eV on Mn and 1 eV on V)", "program": "dft", "known_error": "On oxides and halides with a U in our tests, it missed measured formation enthalpies by 0.03 eV per atom and volumes by 1% on average. Its competing phases and elements may have used any of our builds. Put on one zero, their energies agreed within 0.13 meV per atom in nine of ten, but about one magnetic run in fifty ended in another state."}, "notes": ["A learned potential took the relaxation's first steps, and DFT finished it. No distortion of lower symmetry was looked for, except any that an order of spins or orbitals brings, so the crystal may be unstable against one.", "The hull is built from a list of measured and predicted phases of these elements, in the same method. Most of those were relaxed by a learned potential and then loosely by DFT, which in a few left the potential's cell as it was.", "The energies of the metals with a U, and of O₂, F₂ and Cl₂, each have a shift that is fitted to measured formation enthalpies.", "A label such as O1 counts that element's sites, in the structure's order.", "The formation energy is relative to Mn's fitted energy, V's fitted energy and O₂'s fitted energy.", "In our tests on oxides of divalent Mn or Ni, the gap in r²SCAN with a U was mostly too narrow, by up to 1.8 eV.", "r²SCAN+U can choose the wrong magnetic order, or give one to a crystal that really has none."], "structure": {"cell": {"a": 6.583, "b": 8.743, "c": 4.983, "beta": 102.82}, "sites": [["Mn", "4g", 0, 0.311, 0], ["V", "4i", 0.2394, 0, 0.4013], ["O", "2c", 0, 0, 0.5], ["O", "4i", 0.4134, 0, 0.7189], ["O", "8j", 0.2324, 0.1624, 0.21]], "relaxed_in": "r²SCAN+U (U = 1.7 eV on Mn and 1 eV on V)", "before_relaxation": {"source": "a measured one from the Crystallography Open Database", "space_group": "C2/m", "cell": {"a": 6.719, "b": 8.719, "c": 4.966, "beta": 103.6}, "sites": [["Mn", "4g", 0, 0.311, 0], ["V", "4i", 0.239, 0, 0.403], ["O", "2c", 0, 0, 0.5], ["O", "4i", 0.41, 0, 0.719], ["O", "8j", 0.231, 0.161, 0.214]]}}, "values": {"formation_energy_eV_per_atom": -2.33, "energy_above_hull_meV_per_atom": 0, "band_gap_eV": 1.29, "gap_is_direct": true, "least_direct_gap_eV": 1.29, "density_g_per_cm3": 3.84, "volume_Å3_per_atom": 12.71, "magnetic_order": "ferromagnetic", "kind_of_order_is_decided_in_this_method": true, "net_moment_μB_per_formula_unit": 10.0, "dimensions_of_bonding": 3, "is_polar": false, "nearest_neighbours_Å": {"V–O": 1.71, "Mn–O": 2.1}, "neighbours": {"Mn": "6 O (2 at 2.10, 2 at 2.16 and 2 at 2.25 Å)", "V": "5 O (4 at 1.71 to 1.75 and 1 at 2.49 Å) [VO₄ tetrahedron, angles 101 to 116°]", "O1": "2 V at 1.75 Å (180° apart)", "O2": "2 V at 1.74 and 2.49 Å and 2 Mn at 2.16 Å", "O3": "1 V at 1.71 Å and 2 Mn at 2.10 and 2.25 Å"}, "shortest_distances_of_other_pairs_Å": {"Mn–Mn": 3.3, "Mn–V": 3.35, "V–V": 3.35}, "lowest_mixture_of_other_formulas": [{"formula": "Mn3V2O8", "space_group": "Cmce", "share_of_atoms": 0.591, "formation_energy_eV_per_atom": -2.3, "structure_is_from": "the Materials Project"}, {"formula": "MnV2O6", "space_group": "C2/m", "share_of_atoms": 0.409, "formation_energy_eV_per_atom": -2.333, "structure_is_from": "the Materials Project"}], "energy_above_that_mixture_meV_per_atom": -16}, "measured": ["Measured at an unlisted temperature: a = 6.719 Å, b = 8.719 Å, c = 4.966 Å and β = 103.60° (Neues Jahrbuch für Mineralogie, Monatshefte, page 283, 1984; COD 9009314). The relaxed volume is 1.1% smaller. In the measured cell, the relaxed fractional coordinates put every atom within 0.03 Å of its measured place.", "The measured optical gap is 1.72 eV, at an unstated temperature, by UV-vis spectroscopy, on a film, taken here to be of the form with space group C2/m (Ninova et al., arXiv:2006.12260, 2020).", "The measured melting point is 1353 K (quoted by Sannigrahi et al., Physical Review Materials, 2019).", "Measured: band gap 1.75 eV (beta, monoclinic thortveitite-like, powder, UV-vis diffuse reflectance).", "Measured: density 3.79 g/cm³ (thortveitite type, pycnometry).", "Measured: density 3.8 g/cm³ (thortveitite type, X-ray).", "Measured on Mn2V2O7 (phase not stated): smallest direct gap 1.75 eV (film, optical, Tauc plot).", "Measured on Mn2V2O7 (phase not stated): smallest direct gap 1.75 eV (film, UV-visible absorption).", "Measured: volume 12.85 Å³/atom (diffraction)."], "notes_on_the_results": {"notes": ["Through its 6 O, Mn shares edges with 3 Mn and 2 V, and corners with 4 V. Through its 5 O, V shares edges with 2 Mn and 1 V, and corners with 4 Mn and 1 V (V–O–V 180°).", "Another structure of this formula, one from the Materials Project in space group P-1, lies 4 meV per atom above the crystal, which counts as a tie, and has nearly the same volume.", "The relaxed crystal is itself among the listed phases, and the Materials Project or the COD lists a sample in its space group.", "The gap depends on the magnetic order: on the k-points of the final runs in r²SCAN+U, an order with opposed spins at +0.5 meV per Mn has a gap about 0.3 eV wider than the given order's.", "Occupations of the d shells' natural orbitals, out of 1 for each spin, with U = 1.7 eV on Mn and 1 eV on V: Mn, majority 0.99 × 3, 0.97, 0.96 and minority 0.09, 0.08, 0.04, 0.03 × 2; V, majority 0.38, 0.37, 0.36, 0.34, 0.31 and minority 0.34, 0.33, 0.31, 0.25, 0.23.", "The band gap is direct, at the zone-boundary point k = (0, 1, 0). Both edges of the gap belong to the majority spin. Here k is in the reciprocal axes of the conventional cell."]}, "run_times": {"relaxation_and_ground_state": ["r²SCAN+U single point, 13 runs (spin-polarised): from 6 s (11 atoms, 75 k-points) to 76 s (11 atoms, 288 k-points) on 4 vCPUs, summing to 6.0 min.", "r²SCAN+U single point, 5 runs (spin-polarised, light settings): from 5 s (22 atoms, 48 k-points) to 14 s (44 atoms, 20 k-points) on 16 vCPUs (AMD EPYC), summing to 43 s.", "r²SCAN+U relaxation (11 atoms, 75 k-points, spin-polarised, 7 steps): 22 s on 4 vCPUs (Intel Xeon 6975P-C).", "r²SCAN+U single point with band energies, 2 runs (11 atoms, 288 k-points, spin-polarised): 34 s (bands at 54 k-points) and 43 s (bands at 147 k-points) on 4 vCPUs.", "Together these used 42 vCPU-minutes."]}}